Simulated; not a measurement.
{"formula": "Fe9O10", "space_group": "P-1", "property": "dielectric response", "method": {"name": "r²SCAN+U (U = 2.5 eV on Fe) finite displacements for the vibrations and the Born charges, by forces and Berry phases, and HSE06 perturbation theory for the electronic permittivity, at 0 K, in its magnetic order", "program": "dft", "known_error": "In our tests of this method on magnetic insulators in which HSE06 gave a value, most of them with a U, the electronic permittivity was typically 5% from the measured one (12 crystals, whose mean errors reached 10%), and the static one typically 7% (15, many measured at room temperature, whose mean errors reached 21%)."}, "notes": ["Perturbation theory here doesn't take r²SCAN with spin, so the electronic permittivity is HSE06's, on the same structure.", "The indices and the reflectance, at normal incidence, hold well below the gap and above the vibrations, and the polarisability is by Clausius and Mossotti's relation. A single permittivity is a mean over directions, and the single index and the reflectance follow from the mean electronic permittivity. The principal indices are listed lowest first, and the birefringence is their spread.", "Tensors have x along a and y in the plane of a and b, and a Born tensor is that of the atom at its site's listed position, with a row for each direction of the field. An element's sites are numbered in the structure's order.", "The listed frequencies are harmonic, at Γ and transverse, with each degenerate set given once. Stability away from Γ wasn't calculated.", "The remaining notes are on the crystal's structure and ground state.", "In our tests on oxides, the gap in r²SCAN with a U missed measured ones by 0.5 eV on average, and was about as often too wide as too narrow.", "r²SCAN+U can choose the wrong magnetic order, or give one to a crystal that really has none."], "caution": "Some of these results are doubtful; see the notes after them.", "structure": {"cell": {"a": 5.263, "b": 6.1, "c": 6.821, "alpha": 103.55, "beta": 97.33, "gamma": 107.57}, "sites": [["Fe", "1a", 0, 0, 0], ["Fe", "2i", 0.1928, 0.8909, 0.3869], ["Fe", "2i", 0.2004, 0.4022, 0.3845], ["Fe", "2i", 0.3705, 0.7906, 0.8011], ["Fe", "2i", 0.4134, 0.3057, 0.8039], ["O", "2i", 0.1101, 0.9481, 0.7036], ["O", "2i", 0.1197, 0.4406, 0.6797], ["O", "2i", 0.3197, 0.329, 0.1122], ["O", "2i", 0.3304, 0.8656, 0.0975], ["O", "2i", 0.4992, 0.2341, 0.4827]], "relaxed_in": "r²SCAN+U (U = 2.5 eV on Fe)", "starting_structure": "a calculated one from the Materials Project"}, "values": {"static_permittivity": 17.4, "electronic_permittivity": 5.72, "ionic_permittivity": 11.7, "refractive_index": 2.39, "principal_refractive_indices": [2.226, 2.406, 2.535], "birefringence": 0.308, "reflectance_below_the_gap": 0.168, "electronic_polarisability_Å3_per_formula_unit": 28.9, "static_permittivity_tensor": [[17.7, -0.1, -0.1], [-0.1, 14.8, 2.5], [-0.1, 2.5, 19.6]], "electronic_permittivity_tensor": [[6.35, 0.12, 0.18], [0.12, 5.18, 0.39], [0.18, 0.39, 5.65]], "born_charges_e": [{"site": "Fe1", "mean": 1.93, "tensor": [[1.95, 0.89, 0.58], [0.61, 1.89, 0.17], [0.59, 0.16, 1.95]]}, {"site": "Fe2", "mean": 2.41, "tensor": [[2.23, 0.37, 0.08], [0.31, 2.71, -0.11], [0.1, -0.13, 2.28]]}, {"site": "Fe3", "mean": 2.04, "tensor": [[1.89, -0.25, -0.8], [-0.23, 1.93, 0.2], [-0.57, 0.11, 2.31]]}, {"site": "Fe4", "mean": 3.84, "tensor": [[4.18, -0.03, 0.24], [-0.13, 3.29, 0.5], [0.07, 0.59, 4.06]]}, {"site": "Fe5", "mean": 2.41, "tensor": [[2.23, -0.37, 0.14], [-0.35, 2.65, -0.22], [0.14, -0.22, 2.34]]}, {"site": "O1", "mean": -2.16, "tensor": [[-2.06, -0.16, 0.12], [0.22, -2.24, 0.04], [0.01, 0.09, -2.18]]}, {"site": "O2", "mean": -2.28, "tensor": [[-2.12, 0.27, -0.21], [-0.01, -2.65, -0.36], [-0.11, -0.16, -2.07]]}, {"site": "O3", "mean": -2.41, "tensor": [[-2.66, -0.02, 0.26], [-0.14, -2.27, -0.15], [-0.01, -0.18, -2.3]]}, {"site": "O4", "mean": -2.32, "tensor": [[-2.19, -0.09, -0.38], [0.12, -2.06, 0.05], [0.03, -0.12, -2.71]]}, {"site": "O5", "mean": -2.5, "tensor": [[-2.48, -0.16, 0.26], [-0.09, -2.31, -0.04], [0.04, -0.05, -2.7]]}], "infrared_active_frequencies_cm-1": [119, 134, 167, 170, 179, 182, 191, 195, 220, 243, 270, 289, 297, 305, 326, 336, 343, 352, 370, 389, 401, 425, 440, 473, 497, 510, 521], "permittivity_that_each_adds": [0.09, 0.01, 0.04, 0.1, 0.01, 0.04, 0.06, 0.64, 0.01, 0.05, 1.21, 2.4, 1.09, 1.24, 0.52, 0.39, 1.47, 0.04, 1.05, 0.18, 0.86, 0.1, 0.02, 0.03, 0.01, 0.01, 0.03], "other_optical_frequencies_cm-1": [122, 130, 147, 163, 174, 178, 182, 201, 236, 259, 275, 285, 298, 301, 315, 341, 355, 366, 376, 409, 413, 435, 447, 458, 489, 525, 547], "highest_polar_longitudinal_frequency_cm-1": 596}, "ground_state": {"method": "r²SCAN+U", "program": "dft", "energy_above_hull_meV_per_atom": 42, "magnetic_order": "ferrimagnetic"}, "notes_on_the_results": {"notes": ["Of the 11.7 that the ions add to the mean permittivity, 2.40 comes from the vibration at 289 cm⁻¹ (kinetic energy 81% O and 19% Fe), 1.47 from that at 343 cm⁻¹ (77% O and 23% Fe) and 1.24 from that at 305 cm⁻¹ (74% O and 26% Fe). The lowest vibration that adds 0.1 or more is at 195 cm⁻¹ (90% Fe and 10% O), and adds 0.64. The polar vibrations' mean frequency, weighted by what each adds and taken over inverse squares, is 295 cm⁻¹. That leaves out those under 167 cm⁻¹, which together add only 0.10.", "The lowest optical vibration's kinetic energy is 93% Fe, and the highest one's 99% O.", "Where the gap without exact exchange is narrow or closed, as it is here, HSE06's electronic permittivity can be far off.", "The structure's symmetry forbids piezoelectricity.", "For comparison, the crystal was relaxed again and calculated wholly in PBEsol, with a U of 3.5 eV on Fe. Its volume there is 1.2% smaller. Its gap on the k-mesh is then 0.98 eV. That gives a mean electronic permittivity of 7.29 and a static one of 20.6, with the lowest vibration at 112 cm⁻¹. That relaxation, and any run in PBEsol with phonons or Berry phases, count in this record's times, but not in its values.", "The remaining notes are on the crystal's structure and ground state.", "The lowest calculated mixture of competing phases rests on the fitted energy of Fe, with which that metal's compounds are usually off by 0.1 eV for each of its atoms, and seldom by over 0.3. Alloys and other metal-rich compounds of Fe are left out in r²SCAN+U, and one of them might lower the mixture."]}, "run_times": {"this_property": ["r²SCAN+U finite-difference Γ-point phonons with their ground state (19 atoms, 120 k-points, spin-polarised): 2.0 h on 16 vCPUs (AMD EPYC).", "r²SCAN+U single point with Berry-phase polarisation, 58 runs (19 atoms, 252 k-points, spin-polarised): 4.2 to 11 min each on 16 vCPUs, summing to 7.1 h.", "HSE06 single point (19 atoms, 48 k-points, spin-polarised): 19 min on 16 vCPUs (AMD EPYC).", "HSE06 DFPT permittivity and Born charges with their ground state (19 atoms, 48 k-points, spin-polarised): 1.7 h on 32 vCPUs (AMD EPYC).", "PBEsol+U single point, 4 runs (19 atoms, spin-polarised): from 17 s (36 k-points, light settings) to 45 s (60 k-points) on 4 vCPUs (AMD EPYC), summing to 2.0 min.", "PBEsol+U single point, 2 runs (19 atoms, spin-polarised): 34 s (210 k-points) and 43 s (256 k-points) on 16 vCPUs (AMD EPYC).", "PBEsol+U search for the lowest filling of the orbitals, 2 runs (19 atoms, 18 k-points, spin-polarised, light settings): 33 to 79 s each on 4 vCPUs (AMD EPYC).", "PBEsol+U relaxation, 2 runs (19 atoms, spin-polarised): 28 s (60 k-points, 7 steps) and 29 s (120 k-points, 2 steps) on 16 vCPUs (AMD EPYC).", "PBEsol+U single point with band energies, 2 runs (19 atoms, 210 k-points, spin-polarised): 27 s (bands at 39 k-points) and 50 s (bands at 366 k-points) on 16 vCPUs (AMD EPYC).", "PBEsol+U DFPT Γ-point phonons, permittivity and Born charges with their ground state (19 atoms, 120 k-points, 144-point k-mesh for the field's response in a reduced basis, spin-polarised): 2.2 h on 16 vCPUs (AMD EPYC).", "Together these used 243 vCPU-hours."]}}